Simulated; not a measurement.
{"formula": "K2CdBrCl3", "space_group": "Immm", "property": "Bader charges", "method": {"name": "r²SCAN+rVV10, with Bader's analysis of the density", "program": "our DFT code", "known_error": "In our tests on over 100 crystals, our DFT code's and VASP's mean charges of an element differed by 0.01 e in the median, and by about 0.3 e at most, in perchlorates, where our DFT code's match a calculation with all the electrons."}, "notes": ["A Bader charge is not an oxidation state: in a salt it's usually smaller, and in an alloy it also counts how the atoms share the space.", "Our own script averages the atoms' charges, and gives any maximum of the density on a bond between two like atoms of a non-metal or metalloid to those atoms.", "The remaining notes are on the crystal's structure and ground state.", "The gap of a halide in r²SCAN+rVV10 is typically 25 to 35% too narrow, by our tests."], "values": {"mean_charges_e": {"K": 0.89, "Cd": 1.18, "Br": -0.68, "Cl": -0.76}, "mean_basin_volumes_Å3": {"K": 23.5, "Cd": 15.3, "Br": 34.9, "Cl": 36.7}}, "structure": {"cell": {"a": 5.19, "b": 5.398, "c": 15.529}, "sites": [["K", "4i", 0, 0, 0.3605], ["Cd", "2a", 0, 0, 0], ["Br", "2d", 0.5, 0, 0.5], ["Cl", "2b", 0, 0.5, 0.5], ["Cl", "4i", 0, 0, 0.1663]], "relaxed_in": "r²SCAN+rVV10", "starting_structure": "a calculated one from the Alexandria database"}, "ground_state": {"method": "r²SCAN+rVV10", "program": "our DFT code", "energy_above_hull_meV_per_atom": 72, "magnetic_order": "none"}, "notes_on_the_results": {"notes": ["The basins leave out 5% of the cell, where the density is under 0.001 electrons per bohr³."]}, "run_times": {"this_property": ["Our DFT code, r²SCAN+rVV10 single point with Bader charges (7 atoms, 200 k-points): 19 s on 4 vCPUs (Intel Xeon)."]}}